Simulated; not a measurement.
{"formula": "Pt2Si", "space_group": "I4/mmm", "property": "barrier to an atom's migration", "of": {"atom": "Pt", "mechanism": "interstitial", "path": "the easiest"}, "method": {"name": "r²SCAN in a supercell, on paths from nudged elastic bands in the learned potential PET-MAD", "program": "The DFT code, with UPET 0.3.1 and ASE 3.30 for the paths"}, "notes": ["The barrier is the least energy, above the lowest form of one isolated interstitial, at which the hops that were found join into an endless path. The energy to make the interstitial, its binding to other defects, and zero-point motion are left out.", "The supercell has 48 atoms and repeats every 9.9 Å, with the crystal's lattice held. The interstitial is neutral, since the crystal is a metal.", "The potential's own values and the hops' lengths come from structures that the learned potential PET-MAD relaxed and DFT didn't. The potential was trained on r²SCAN.", "Within one search, any second potential only recalculates the energies, with no atom moved, and its figures aren't given here.", "Fixed settings of the search for hops, unless a run says otherwise: BFGS relaxes the defect's forms to 0.015 eV/Å or for 150 steps, whichever comes first. A band starts with 5 to 9 images between its ends, and has springs of 1 eV/Å² and the improved tangent. FIRE moves it to 0.3 eV/Å or for 25 steps, and then, with its top image climbing and looser limits for the others, to 0.04 eV/Å or for 80 steps. A band that passes a resting place is split there. A top image that hasn't settled is then moved on its own, by BFGS. A hop is given up if its ends relax to other places, if over 0.12 eV/Å is left on its top image, or if an atom jumps over 2.2 Å between images. In a larger cell BFGS relaxes each form and saddle to 0.01 eV/Å or for 110 steps, with a saddle kept from moving along its band. Any band still running 120 minutes into the search is stopped, and so is any relaxation at 180 minutes.", "Fixed settings of DFT's correction of a hop: it takes up to 10 quasi-Newton steps, which start from the potential's force constants and move no atom over 0.2 Å. They end once the next is predicted to change the energy by under 0.02 eV, or 0.06 after the last that is allowed, and that change is added. A saddle whose first forces reach 0.15 eV/Å (rms) is also tested by a step off it, if any step is left.", "The values leave out spin–orbit coupling."], "caution": "Some of these results are doubtful; see the notes after them.", "structure": {"cell": {"a": 3.945, "c": 5.952}, "sites": [["Pt", "4d", 0, 0.5, 0.25], ["Si", "2a", 0, 0, 0]], "relaxed_in": "r²SCAN", "starting_structure": "a measured one from the Crystallography Open Database"}, "values": {"barrier_eV": 1.03, "path_crosses_the_crystal": "in all three directions", "hops_calculated_in_DFT": [{"between": "two like interstitial sites", "atoms_move_by_Å": [2.49, 2.37], "saddle_above_the_lowest_form_eV": 1.03}, {"between": "two like interstitial sites", "atoms_move_by_Å": [2.49, 2.45], "saddle_above_the_lowest_form_eV": 1.24}], "neighbours_of_the_atom_that_moves_farthest": {"at_the_limiting_saddle": "3 Si at 2.36 to 2.72 Å and 7 Pt at 2.59 to 2.87 Å", "nearest_other_atom_there": "Si at 3.32 Å", "nearest_Si_there_had_they_not_moved": "2.36 to 2.67 Å"}, "by_the_learned_potential_alone": {"barrier_without_size_correction_eV": null, "energies_along_the_limiting_hop_without_size_correction_eV": [0.0, 0.3, 0.79, 0.86, 0.84, 0.36, 0.0], "limiting_hop_bows_by_Å": 0.0}}, "ground_state": {"method": "r²SCAN", "program": "dft", "energy_above_hull_meV_per_atom": 0, "magnetic_order": "none"}, "notes_on_the_results": {"notes": ["As the potential relaxes it in this supercell, without DFT, the interstitial is at (0.50, 0.50, 0.00), with 4 Si at 2.57 to 2.84 Å and 8 Pt at 2.60 to 2.68 Å.", "For the interstitial, DFT's energy is that of a structure which the potential relaxed and DFT didn't, since DFT's forces on it were already small.", "The barrier isn't corrected for the strain between the defect and its periodic copies, which is often worth 0.1 eV. The potential's correction, from a cell of 288 atoms (16.3 Å), wasn't applied, since its energies, on structures that it relaxed and DFT didn't, shift there against each other by up to 0.24 eV, which is more than strain would explain, so the cell's size may matter more than usual.", "On the potential's interstitial and saddle, r²SCAN found forces of 0.09 eV/Å (rms). Relaxing the saddle in r²SCAN moved atoms by up to 0.03 Å. That took 1 step for the saddle.", "The potential's own barrier has no value, since the top of a hop that may decide the barrier changes from 0.86 to 0.61 eV between supercells of 48 and 288 atoms. Taken as they stand, its energies give 0.86 eV in this supercell.", "The search follows a limited number of forms and hops, and can miss a lower path. Of 4 candidate hops, 3 were followed to a saddle, and 1 of those proved to be several hops in a row."]}, "run_times": {"this_property": ["The learned potential PET-MAD, relaxations and nudged elastic bands for an interstitial's hops (49 atoms, at least 3 paths, minima and saddles relaxed again with 289 atoms): 6.0 min on 16 vCPUs (AMD EPYC).", "The learned potential PET-MAD, finite-difference Hessian to precondition DFT's steps, 3 runs (49 atoms): 40 to 42 s each on 4 vCPUs (AMD EPYC), summing to 2.0 min.", "r²SCAN single point, 5 runs (49 atoms, 72 k-points): 80 s to 1.8 min each on 16 vCPUs (AMD EPYC), summing to 7.9 min.", "Together these used 3.8 vCPU-hours."]}}